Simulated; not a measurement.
{"formula": "GdTeCl", "space_group": "P4/nmm", "property": "magnetic ground state among collinear orders", "method": {"name": "r²SCAN+rVV10", "program": "dft", "known_error": "On compounds whose moments are Gd's in our tests, it told rightly whether a magnet has a net moment or is an antiferromagnet in 74 of 88, and gave a net moment to 14 of the 68 antiferromagnets. Its competing phases and elements may have used any of our builds. Put on one zero, their energies agreed within 0.13 meV per atom in nine of ten, but about one magnetic run in fifty ended in another state."}, "notes": ["The moments are spins alone, and a site's is that within a sphere whose radius is about 0.4 of its atom's shortest bond.", "The values with spin–orbit coupling rest on a further run, with no atom moved and the spins started along c. All the others leave it out.", "With spin–orbit coupling a gap in r²SCAN+rVV10 is usually too narrow, so it needn't be nearer the real one than the gap without."], "caution": "Some of these results are doubtful; see the notes after them.", "values": {"magnetic_order": "antiferromagnetic", "kind_of_order_is_decided_in_this_method": true, "net_moment_μB_per_formula_unit": 0.0, "site_moments_μB": {"Gd": [7.02, -7.02]}, "with_spin_orbit": {"sizes_of_spin_moments_μB": {"Gd": 6.99}}, "without_it_on_the_same_k_points": {"sizes_of_spin_moments_μB": {"Gd": 7.02}}, "list_of_orders": [{"order": "the ground state's order (spins opposed in half of the Gd–Gd pairs at 4.38 Å, half at 4.93 Å, half at 5.22 Å and all at 6.19 Å)", "energy_meV_per_magnetic_atom": -1.7}, {"order": "parallel spins", "energy_meV_per_magnetic_atom": 0}, {"order": "spins opposed in none of the Gd–Gd pairs at 4.38 Å, none at 4.93 Å, all at 5.22 Å and none at 6.19 Å", "energy_meV_per_magnetic_atom": 1.3}, {"order": "spins opposed in none of the Gd–Gd pairs at 4.38 Å, all at 4.93 Å, none at 5.22 Å and none at 6.19 Å", "energy_meV_per_magnetic_atom": 1.4}]}, "structure": {"origin_choice": 2, "cell": {"a": 4.376, "c": 8.044}, "sites": [["Gd", "2c", 0.25, 0.25, 0.2386], ["Te", "2c", 0.25, 0.25, 0.635], ["Cl", "2a", 0.75, 0.25, 0]], "relaxed_in": "r²SCAN+rVV10", "starting_structure": "a calculated one from the Alexandria database"}, "ground_state": {"method": "r²SCAN+rVV10", "program": "dft", "energy_above_hull_meV_per_atom": 0}, "notes_on_the_results": {"notes": ["By their coarse meshes of k-points, the list's energies can be several meV off.", "Spins are opposed in half of the Gd–Gd pairs at 4.38 Å and in half at 4.93 Å. The spins form (100) layers 2.2 Å apart, two up and two down. The pairs that Te bridges at over 140° are Gd–Te–Gd at 6.19 Å (144°), all opposed.", "This is the lowest state found from six collinear starts. The list's distances and energies, per Gd, are from rougher runs with fewer k-points, on the structure relaxed from parallel spins. With the full k-points, and relaxed only where that promised a gain, this state lies 1.6 meV per Gd below parallel spins. Relaxing this order promised next to no gain, so its structure is the one to which the parallel start relaxed. The list leaves out further states, from +1.4 up.", "At its size, the gap in r²SCAN+rVV10 is typically 20 to 40% too narrow, by our tests, and can be under half the real one."]}}